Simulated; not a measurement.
{"formula": "Y0.75In1.25O3", "space_group": "Ia-3", "property": "random alloy", "of": {"alloy": "(Y1-xInx)2O3", "x": 0.625}, "method": {"name": "r²SCAN on a special quasirandom cell of 120 atoms, at 0 K and without the entropy of mixing; the gap is HSE06's without spin–orbit coupling, self-consistent on one k-point, plus what a dense mesh adds in the end members, and with degenerate band edges averaged", "program": "The DFT code, and icet 4.0 for the arrangement", "known_error": "In our tests on 31 oxides and halides of Zn, Cd, Ga, In, Ge, Sn or Sb, HSE06's gap was nearly always narrower than the measured one, by 0.55 eV on average."}, "notes": ["The distances are means over each shared site's 6 nearest atoms.", "Y is spread evenly over 2 kinds of site, though real atoms may prefer one.", "Our list of phases has no other structure of this formula, so none was compared."], "caution": "Some of these results are doubtful; see the notes after them.", "structure": {"cell": {"a": 10.336}, "sites": [[{"Y": 0.375, "In": 0.625}, "8a", 0, 0, 0], [{"Y": 0.375, "In": 0.625}, "24d", 0.2828, 0, 0.25], ["O", "48e", 0.0967, 0.1413, 0.6309]], "relaxed_in": "r²SCAN", "starting_structure": "one between the relaxed Y2O3 and In2O3, both begun in the structure of Y2O3, which is a measured one from the Crystallography Open Database"}, "values": {"band_gap_eV": 3.53, "band_gap_with_spin_orbit_eV": 3.53, "gap_type": null, "bowing_at_this_x_eV": null, "end_members_gaps_in_this_structure_eV": {"Y2O3": 5.65, "In2O3": 2.6}, "mixing_energy_meV_per_atom": 32.0, "interaction_parameter_eV_per_shared_site": 0.341, "formation_energy_eV_per_atom": -2.577, "density_g_per_cm3": 6.21, "volume_Å3_per_atom": 13.8, "volume_above_vegards_law_percent": 0.3, "mean_nearest_neighbour_distances_Å": {"Y–O": 2.27, "In–O": 2.2}}, "ground_state": {"method": "r²SCAN", "program": "dft", "energy_above_hull_meV_per_atom": 32}, "notes_on_the_results": {"notes": ["The valence top has only 49% of its weight at Γ, unlike an end member's, so the gap counts as neither direct nor indirect. It may be narrower in a larger cell.", "The bowing has no value, since a band edge is unlike the end members'. Taken as they stand, the gaps would give 0.96 eV.", "The structure is the supercell's average, in Y2O3's symmetry, and the atoms lie up to 0.13 Å from its sites. A learned potential took the relaxation's first steps, and DFT finished it.", "The formation energy is relative to tetragonal In, hcp Y (ferromagnetic in r²SCAN, unlike the real metal; the moments lower it by about 40 meV per atom) and O₂ molecules."]}, "run_times": {"this_property": ["The learned potential PET-MAD, first guess at the structure, which DFT may not use, 2 runs (40 atoms): 11 to 13 s each on 4 vCPUs.", "r²SCAN single point, 6 runs (40 atoms): from 15 s (4×4×4 k-mesh) to 59 s (3×3×3 k-mesh, spin-polarised) on 4 vCPUs, summing to 3.6 min.", "r²SCAN single point (40 atoms, 5×5×5 k-mesh): 11 s on 16 vCPUs (Intel Xeon).", "r²SCAN relaxation, 5 runs: from 9 s (40 atoms, 3×3×3 k-mesh, 2 steps) to 21 min (120 atoms, 2×2×2 k-mesh, 5 steps) on 16 vCPUs, summing to 23 min.", "r²SCAN single point with band energies, 2 runs (40 atoms, 3×3×3 k-mesh): 2 s (bands at 12 k-points) and 3 s (bands at 26 k-points) on one H100 GPU.", "r²SCAN single point with band energies, 2 runs: 28 s (40 atoms, 3×3×3 k-mesh, bands at 25 k-points) and 13 min (120 atoms, 1 k-point, bands at 14 k-points) on 16 vCPUs (Intel Xeon).", "r²SCAN single point with band energies, 3 runs (40 atoms): from 17 s (3 k-points, bands at 3 k-points) to 22 s (3×3×3 k-mesh, bands at 2 k-points) on 4 vCPUs (Intel Xeon), summing to 57 s.", "The learned potential PET-MAD, relaxations of the shaken end members, with the choice of their supercell (120 atoms): 39 s on 4 vCPUs (Intel Xeon).", "HSE06 single point with band energies, 3 runs (40 atoms, bands at 3 k-points): from 2.3 min (3 k-points) to 2.9 min (2×2×2 k-mesh) on 16 vCPUs, summing to 7.9 min.", "HSE06 single point with band energies (40 atoms, 3×3×3 k-mesh, bands at 3 k-points): 1.8 min on 32 vCPUs (AMD EPYC).", "icet and the learned potential PET-MAD, search for a special quasirandom structure, and its relaxation to start DFT from (120 atoms): 38 s on 4 vCPUs (Intel Xeon).", "r²SCAN+SOC single point with band energies, 2 runs (40 atoms, 3 k-points, bands at 3 k-points): 96 s to 1.8 min each on 16 vCPUs.", "HSE06 single point with unfolded bands (120 atoms, 1 k-point, bands at 3 k-points): 42 min on 16 vCPUs (AMD EPYC).", "Together these used 25 vCPU-hours and 5 s of an H100.", "Its runs, timed or not, include those on its pure end members."]}}